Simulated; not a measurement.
{"formula": "Ba3Si2P4", "space_group": "C2/c", "property": "Bader charges", "method": {"name": "r²SCAN+rVV10, with Bader's analysis of the density", "program": "our DFT code", "known_error": "In our tests on over 100 crystals, our DFT code's and VASP's mean charges of an element differed by 0.01 e in the median, and by about 0.3 e at most, in perchlorates, where our DFT code's match a calculation with all the electrons."}, "notes": ["Sites are numbered by element in the order of the structure's list, and are given only where an element's atoms differ by 0.05 e or more.", "A Bader charge is not an oxidation state: in a salt it's usually smaller, and in an alloy it also counts how the atoms share the space.", "Our own script averages the atoms' charges, and gives any maximum of the density on a bond between two like atoms of a non-metal or metalloid to those atoms."], "caution": "The crystal's structure or ground state is in some doubt; see the notes after the results.", "structure": {"cell": {"a": 15.71, "b": 8.92, "c": 6.864, "beta": 95.62}, "sites": [["Ba", "4e", 0, 0.005, 0.25], ["Ba", "8f", 0.1254, 0.3718, 0.5376], ["Si", "8f", 0.1919, 0.1556, 0.9991], ["P", "8f", 0.0716, 0.2787, 0.0153], ["P", "8f", 0.2094, 0.0589, 0.6872]], "relaxed_in": "r²SCAN+rVV10", "starting_structure": "a calculated one from the Alexandria database"}, "values": {"mean_charges_e": {"Ba": 1.35, "Si": 1.32, "P": -1.67}, "charges_of_unlike_sites_e": {"Ba1": 1.28, "Ba2": 1.38, "P1": -1.77, "P2": -1.57}, "mean_basin_volumes_Å3": {"Ba": 27.2, "Si": 12.9, "P": 33.0}}, "ground_state": {"method": "r²SCAN+rVV10", "program": "our DFT code", "energy_above_hull_meV_per_atom": 99, "magnetic_order": "none"}, "notes_on_the_results": {"notes": ["The remaining notes are on the crystal's structure and ground state.", "Another structure of this formula, one built by analogy with a form of Ba₃Si₂As₄, in space group C2/c too but with its atoms arranged differently, lies 94 meV per atom below the crystal.", "At its size, the gap in r²SCAN+rVV10 is typically 20 to 40% too narrow, by our tests, and can be under half the real one."]}, "run_times": {"this_property": ["Our DFT code, r²SCAN+rVV10 single point with Bader charges (18 atoms, 90 k-points): 17 s on 16 vCPUs (AMD EPYC)."]}}